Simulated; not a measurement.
{"formula": "TbBi2O4I", "space_group": "P4/mmm", "property": "band gap", "method": {"name": "HSE06, without phonons or spin–orbit coupling, but for the values that name the coupling", "program": "Our DFT code (and our DFT code for the ground state's spin–orbit coupling)", "known_error": "In our tests on 56 compounds of Tl, Pb or Bi, HSE06 without spin–orbit coupling missed the measured gap by 0.5 eV on average, and was usually too wide."}, "notes": ["Real 4f levels can lie within the gap, and absorb light below it.", "In our tests on 16 gaps under 4 eV, HSE06 with the coupling was 0.2 eV narrower than measured on average, and it can be 1 eV narrower in an ionic crystal.", "The remaining notes are on the crystal's structure and ground state.", "Tb is calculated as trivalent, with its 4f electrons held in the core, so their moment and levels are left out. Its PAW file is pslibrary's, regenerated with an added f projector that was set by agreement with VASP."], "structure": {"cell": {"a": 3.918, "c": 9.684}, "sites": [["Tb", "1a", 0, 0, 0], ["Bi", "2h", 0.5, 0.5, 0.2549], ["O", "4i", 0, 0.5, 0.1426], ["I", "1b", 0, 0, 0.5]], "relaxed_in": "r²SCAN", "starting_structure": "a measured one from the Crystallography Open Database"}, "values": {"band_gap_eV": 2.15, "gap_type": "indirect", "valence_top_at": "X", "conduction_bottom_at": "Γ", "least_direct_gap_eV": 2.65, "least_direct_gap_at": "Γ", "band_gap_with_spin_orbit_eV": 1.73, "least_direct_gap_with_spin_orbit_eV": 1.98}, "ground_state": {"method": "r²SCAN", "program": "Our DFT code, and our DFT code for spin–orbit coupling", "energy_above_hull_meV_per_atom": 0, "band_gap_eV": 1.74, "band_gap_with_spin_orbit_eV": 1.33, "magnetic_order_without_4f_moments": "none"}, "notes_on_the_results": {"notes": ["The gap with spin–orbit coupling is HSE06's, less the 0.42 eV that the coupling takes from the gap in r²SCAN on this structure. That is only an estimate. The least direct gap with it is estimated in the same way. HSE06 itself wasn't run with the coupling, which the build that ran it can't add with 4f electrons in the core.", "The remaining notes are on the crystal's structure and ground state.", "The earlier builds can't add it with PAW files that hold 4f electrons in the core. The two runs' gaps are 1.32 eV with the coupling and 1.74 eV without it, and the gap that is given adds that change to the ground state's own."]}, "run_times": {"this_property": ["Our DFT code, HSE06 single point with band energies (8 atoms, 64 k-points, bands at 1 k-point): 28 s on 16 vCPUs (AMD EPYC)."]}}